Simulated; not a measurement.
{"formula": "Nd2MoO4(SeO3)2", "space_group": "P-1", "property": "electric field gradients and quadrupole couplings", "method": {"name": "r²SCAN", "program": "our DFT code", "known_error": "In our tests on 74 crystals, 83 quadrupole couplings of various elements lay typically 10% from the measured ones, and within 25% four times in five, though small ones can be far off."}, "notes": ["The gradients are for atoms at rest. Vzz is the tensor's principal value of largest size. A coupling is the size of eQVzz/h, for the isotope's tabulated quadrupole moment Q (Stone, IAEA, INDC(NDS)-0833, 2021). A site's number counts its element's sites in the structure's order.", "Any hyperfine field from the 4f moments of Nd is left out.", "The remaining notes are on the crystal's structure and ground state.", "Nd is calculated as trivalent, with its 4f electrons held in the core, so their moment and levels are left out. Its PAW file is pslibrary's, regenerated with an added f projector that was set by agreement with VASP.", "The gap in r²SCAN is usually too narrow, but the 4f levels that are left out, above all Pr's and Tb's, can really lie inside a wide gap, and make the real one narrower still."], "caution": "Some of these results are doubtful; see the notes after them.", "values": {"sites": {"Nd1": {"Vzz_1e21_V_per_m2": null}, "Nd2": {"Vzz_1e21_V_per_m2": null}, "Mo": {"Vzz_1e21_V_per_m2": 6.52, "asymmetry": 0.64, "isotope": "95Mo", "quadrupole_coupling_size_MHz": 3.47, "highest_NQR_line_MHz": 0.974}, "Se1": {"Vzz_1e21_V_per_m2": -36.7, "asymmetry": 0.06}, "Se2": {"Vzz_1e21_V_per_m2": -36.5, "asymmetry": 0.21}, "O1": {"Vzz_1e21_V_per_m2": 13.8, "asymmetry": 0.17, "Vzz_axis": "towards a neighbouring Se", "isotope": "17O", "quadrupole_coupling_size_MHz": 8.55, "highest_NQR_line_MHz": 2.55}, "O2": {"Vzz_1e21_V_per_m2": 13.9, "asymmetry": 0.24, "Vzz_axis": "towards a neighbouring Se", "isotope": "17O", "quadrupole_coupling_size_MHz": 8.58, "highest_NQR_line_MHz": 2.55}, "O3": {"Vzz_1e21_V_per_m2": 3.25, "asymmetry": 0.59, "Vzz_axis": "towards a neighbouring Mo", "isotope": "17O", "quadrupole_coupling_size_MHz": 2.01, "highest_NQR_line_MHz": 0.571}, "O4": {"Vzz_1e21_V_per_m2": 2.74, "asymmetry": 0.43, "Vzz_axis": "towards a neighbouring Mo", "isotope": "17O", "quadrupole_coupling_size_MHz": 1.7, "highest_NQR_line_MHz": 0.492}, "O5": {"Vzz_1e21_V_per_m2": 13.9, "asymmetry": 0.15, "Vzz_axis": "towards a neighbouring Se", "isotope": "17O", "quadrupole_coupling_size_MHz": 8.58, "highest_NQR_line_MHz": 2.56}, "O6": {"Vzz_1e21_V_per_m2": 13.0, "asymmetry": 0.15, "Vzz_axis": "towards a neighbouring Se", "isotope": "17O", "quadrupole_coupling_size_MHz": 8.06, "highest_NQR_line_MHz": 2.41}, "O7": {"Vzz_1e21_V_per_m2": 2.39, "asymmetry": 0.83, "Vzz_axis": "at 14° to its shortest bond (to Mo)", "isotope": "17O", "quadrupole_coupling_size_MHz": 1.48, "highest_NQR_line_MHz": 0.403}, "O8": {"Vzz_1e21_V_per_m2": 13.1, "asymmetry": 0.27, "Vzz_axis": "towards a neighbouring Se", "isotope": "17O", "quadrupole_coupling_size_MHz": 8.13, "highest_NQR_line_MHz": 2.41}, "O9": {"Vzz_1e21_V_per_m2": 13.4, "asymmetry": 0.11, "Vzz_axis": "towards a neighbouring Se", "isotope": "17O", "quadrupole_coupling_size_MHz": 8.26, "highest_NQR_line_MHz": 2.47}, "O10": {"Vzz_1e21_V_per_m2": 2.24, "asymmetry": 0.84, "Vzz_axis": "at 20° to its shortest bond (to Mo)", "isotope": "17O", "quadrupole_coupling_size_MHz": 1.38, "highest_NQR_line_MHz": 0.376}}}, "structure": {"cell": {"a": 5.38, "b": 6.916, "c": 12.628, "alpha": 85.59, "beta": 83.86, "gamma": 70.03}, "sites": [["Nd", "2i", 0.0858, 0.3858, 0.3523], ["Nd", "2i", 0.1678, 0.1969, 0.048], ["Mo", "2i", 0.3633, 0.7769, 0.4405], ["Se", "2i", 0.2615, 0.9254, 0.7765], ["Se", "2i", 0.3963, 0.6038, 0.132], ["O", "2i", 0.1202, 0.7361, 0.7794], ["O", "2i", 0.1442, 0.9931, 0.9039], ["O", "2i", 0.1454, 0.6272, 0.4694], ["O", "2i", 0.1756, 0.0228, 0.3931], ["O", "2i", 0.1835, 0.665, 0.2417], ["O", "2i", 0.1852, 0.5587, 0.0467], ["O", "2i", 0.3574, 0.3434, 0.6468], ["O", "2i", 0.4148, 0.2158, 0.2029], ["O", "2i", 0.4364, 0.832, 0.0812], ["O", "2i", 0.4786, 0.7858, 0.5649]], "relaxed_in": "r²SCAN", "starting_structure": "a measured one from the Crystallography Open Database"}, "ground_state": {"method": "r²SCAN", "program": "our DFT code", "energy_above_hull_meV_per_atom": 0, "magnetic_order_without_4f_moments": "none"}, "notes_on_the_results": {"notes": ["In 10²¹ V/m², Vzz comes out as −11.0 (asymmetry 0.59) at Nd1 and −3.76 (asymmetry 0.79) at Nd2. That isn't given as a value, since the 4f electrons are frozen as a round shell, which leaves out their own gradient.", "By Löwdin's projections, O1's p orbital along the axis of Vzz holds 1.41 electrons, and the two across it 1.78 each on average; O2's p orbital along the axis of Vzz holds 1.40 electrons, and the two across it 1.78 each on average; O5's p orbital along the axis of Vzz holds 1.39 electrons, and the two across it 1.78 each on average. These counts move charge from anions to cations, so they compare only between sites with like neighbours, and to about 0.03 electron. In our tests such counts followed large changes of a gradient, but not always those of about 10%.", "Where the asymmetry is near 1, Vzz's sign and axis say little."]}, "run_times": {"this_property": ["Our DFT code, r²SCAN single point with electric field gradients (30 atoms, 112 k-points): 28 s on 16 vCPUs (AMD EPYC).", "Our DFT code, r²SCAN single point (30 atoms, 112 k-points): 46 s on 16 vCPUs (AMD EPYC).", "Together these used 20 vCPU-minutes."]}}